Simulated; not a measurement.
{"subject": "InGaZnO₄ with Nb on 11.1% of the Zn sites (1.4×10²¹ cm⁻³)", "series": ["Dopants on 11.1% of the Zn sites of InGaZnO₄ (1.4×10²¹ cm⁻³)", "Nb on Zn in InGaZnO₄"], "host": {"name": "InGaZnO₄", "space_group": "R3m", "conventional_vectors_ang": {"a": [-1.655, 2.867, 0.0], "b": [3.311, 0.0, 0.0], "c": [0.0, 0.0, -25.765]}, "about": "Its lattice was relaxed beforehand in our DFT code, with r²SCAN. It's a crystal with its Ga and Zn in separate layers. Real IGZO has those mixed, and in transistors is mostly amorphous.", "conduction_edge_at": "Γ", "valence_edge_at": "0.33 of the way from Γ to Z"}, "cell": {"about": "One neutral dopant in a periodic cell with the undoped lattice, so the dopants form an ordered array, all of them substitutional, with no pairs, clusters or compensating defects. It doesn't show whether so much can be dissolved, or how much of it would be active in a real sample. In particular, one neutral dopant can't form a negative DX centre by taking another's electron.", "formula": "Zn8In9Ga9O36Nb", "nearest_dopants_apart_ang": 9.9, "vectors_ang": [[-4.966, 8.601, 0.0], [9.932, 0.0, 0.0], [4.966, -0.956, -8.588]]}, "structure": {"method": "r²SCAN in VASP 6.6.1 (our patched build), on a k-mesh of 3×3×3, through Γ, with our own optimiser. PBEsol first relaxed 7 starts with no symmetry in a cell of 63 atoms: the dopant on its site, with its neighbours moved out or in, with a bond broken in either of two ways, and shaken. r²SCAN then relaxed the lowest few there, each with the symmetry that it nearly had, and the best once more with no symmetry and a bond stretched. That search was repeated in a cell of 28 atoms, where free electrons cost more, and its best form, if new, was tried too. A form with less symmetry is taken only if it's lower by about 0.03 eV. In r²SCAN, a dopant whose valence differs from the replaced atom's began with a moment, and unless one is given lost it, or was lower without it. A hybrid's own relaxation, which wasn't run, might trap a carrier that this leaves free.", "known_error": "The search can miss a lower form for a dopant with two or more spare electrons. ", "site": "Zn site, beside 4 O", "point_group": "m", "dopant's_move_ang": 0.11, "bonds_ang": ["O 2.007", "O 2.019", "O 2.019", "O 2.090", "O 2.248"], "moment_bohr_magnetons": 1.82, "the_replaced_atom's_bonds_ang": ["O 1.969", "O 1.993", "O 1.993", "O 1.993"], "atoms_near_the_dopant_ang": ["Nb 0.000 0.000 0.000", "O 0.000 1.960 0.432", "O -1.692 -1.012 0.440", "O 1.692 -1.012 0.440", "O 0.000 -0.014 -2.090", "O 0.000 -0.014 2.248", "Ga 0.000 1.929 2.493", "Ga -1.682 -0.997 2.483", "Ga 1.682 -0.997 2.483", "Zn -1.702 2.893 -0.130", "Zn 1.702 2.893 -0.130", "Zn 3.360 -0.007 -0.108", "Zn -3.360 -0.007 -0.108", "Zn 1.669 -2.949 -0.132", "Zn -1.669 -2.949 -0.132", "In -1.664 -0.980 -3.157", "In 1.664 -0.980 -3.157", "In 0.000 1.905 -3.178", "O -3.305 1.889 0.455", "O 3.305 1.889 0.455", "O 0.000 -3.842 0.449", "O 3.291 -0.017 -2.061", "O -3.291 -0.017 -2.061", "O -1.646 2.839 -2.081", "O 1.646 2.839 -2.081", "O 1.657 -2.880 -2.086", "O -1.657 -2.880 -2.086", "O 1.651 2.847 2.400", "O -1.651 2.847 2.400", "O 3.308 -0.025 2.397", "O -3.308 -0.025 2.397", "O -1.657 -2.888 2.398", "O 1.657 -2.888 2.398"], "notes": ["This cell's shape keeps only a mirror of the crystal's symmetry."]}, "lattice_strain": {"method": "r²SCAN in VASP 6.6.1 (our patched build): the doped cell's stress, less the undoped cell's and corrected for the plane waves' cutoff and the forces left on its atoms, over the host's stiffness. This is the strain that would free the cell, to first order, averaged over the dopant's orientations. It includes the free carriers' own effect. The bands below are at the undoped lattice, and the gap's further change is the undoped host's under this strain, in r²SCAN.", "known_error": "Against measured lattices, for 17 dopants in Si, Ge, diamond, GaAs, GaSb and two oxides, the median error in the strain over the dopants' density was 0.25 Å³, or 9%, with every sign right, which passed our check. In those oxides, Nb's in SrTiO₃ was 1% too large, and Sn's in In₂O₃ 37% too small. It has no layered host.", "mean_linear_strain_percent": 0.507, "by_axis_percent": {"across c": 0.405, "along c": 0.711}, "linear_strain_over_the_dopants'_density_ang3": 3.72, "gap's_further_change_eV": -0.064}, "bands": {"method": "Each method is a self-consistent run in VASP 6.6.1 (our patched build) on the structure above, with a Gaussian smearing of 0.08 eV and no spin–orbit coupling. Our own script unfolds its orbitals by projecting them on the host's Bloch states. A doped cell's band edge is where most of the weight of the host's edge state has gone, so the dopant's own states may lie in the gap beyond it. Where the dopant splits degenerate states, an edge or valley is the mean of those that fold onto one k-point of the cell. Changes are from the same cell with no dopant, and an edge's own shift is against the mean potential at the cores of the host's atoms beyond the dopant's neighbours. A share on an atom is that of the weight within all the atoms' spheres. Carriers count as free where over half of their orbital (or 35%, if that gives a whole number of them) lies on the host's few states nearest the edge, or nearly all on its nearest dozen, and the edge itself holds some. Two filled orbitals that share one such state evenly count as one. The plane waves reach 430 eV, with the PAW files Ga_d_GW, In_d_GW, Nb_sv, O_GW and Zn_GW. The undoped host's Fermi surface for that many carriers comes from fine k-meshes of its primitive cell, in the same method, at 0 K, and gives the rigid bands' values. The unfolded band's shift and slope at one pair of k-points then give the values with the dopant, and those with the same carriers in a uniform background in its place. Those points lie away from the array's Bragg planes, on HSE06's surface for the nearest of 0.5, 1, 2 or 3 carriers in the cell. An ordered array also slows an orbital just by mixing in the host's states that it folds nearby, as a random alloy wouldn't. So the slope is divided by that which the same mixture of up to 14 of the nearest would have in the rigid bands. The Fermi level and the edges keep the array's repulsion between those states, except among nearly level ones, whose mean is taken. The optical mass is ne²/ε₀ωp², with ωp unscreened, so a measured plasma edge lies lower by about √ε∞. It has no enhancement by phonons. None of these functionals has the carriers' dynamical screening, which narrows a real doped crystal's gap, and only the hybrid has part of their exchange. The absorption edge is the lowest vertical transition that the carriers don't block, whether or not it's allowed, with no excitons or band tails. The band that holds no carriers is taken to shift as its edge does. The array folds host states near the conduction edge onto each other, and the dopant's self-consistent potential mixes them. The scattering potential is the root-mean-square matrix element between those that first become nearly level, about 1.51 eV from the edge and 0.73 Å⁻¹ apart, times the cell's volume. Where a second band is nearly level at the same wavevector, the mean includes the element with it too, which may be zero by symmetry. In the Born approximation the rate of scattering between them goes as its square. It isn't a mobility, and says nothing of scattering between other states. It's left out where the dopant mixes them strongly with further levels. Levels are from the doped cell's valence edge, and their ranges are over the k-points that were run. The dopant's own are the states with over a quarter of their weight on it, within the energies that were looked at.", "known_error": "The masses missed our check against measured plasma energies: for 10 pairs of host and dopant, HSE06's median error was 32%, and the meta-GGAs' 19 to 34%. In HSE06, Mo in In₂O₃ got no mass, and counts as a miss. P in Ge was within 1%, Sn in In₂O₃ about 10% too light, C in GaAs 45% too heavy, and Nb in SrTiO₃ 65% too light. Two labs' masses for Al in ZnO themselves differ by a factor of 1.8. The rise of the absorption edge, or of the Fermi level over the valence edge, missed our check: for 10 donors in oxides and GaN, HSE06's was always above the measured one, by a median of 0.24 eV, or 82%, and the meta-GGAs' by 0.23 to 0.29 eV. It had the right order in 39 of the 41 pairs of one lab's samples that differ by over 0.05 eV. The gap's narrowing by carriers missed our check: for Si in β-Ga₂O₃ and Zn in GaAs, HSE06 gave only about 12% of that inferred from measurements, and the meta-GGAs about 5%. Which of a dopant's carriers are bound, and its own levels, weren't checked against measurements, and one dopant in a cell can't be a mixture of charge states. Mo on 6.25% of In₂O₃'s In sites has no free electrons here in HSE06, though measured Mo-doped films have 2 to 5×10²⁰ cm⁻³. In our tests on F in ZnO and Al in Si, a cutoff of 620 eV with finer grids moved the meta-GGAs' change of gap, Fermi level and mass by at most 1%. For Al in 54 atoms of Si, a finer k-mesh moved HSE06's by 3%, 1% and under 1%. The array's shape matters. For 147 dopants in two shapes of cell, scaled to one concentration, r²SCAN's change of gap differed by a median of 0.012 eV (28% of it), and for one in ten by over 0.04 eV, or more than its own size. Between two shapes of cell, for 120 donors and acceptors in r²SCAN, the dopant's effect on the Fermi level differed by a median of 0.006 eV (2% of its depth), and for one in ten by over 0.04 eV (9%). Its effect on the mass differed by under 4% of the mass for nine in ten. ", "HSE06, a screened hybrid": {"k_mesh": "2×2×2, shifted off Γ", "spin": "It was started with a moment, and the array's moments are all parallel. An edge's level is the two spins' mean.", "outcome": "The dopant mixes so strongly with the host's conduction band that its electrons are neither clearly free nor clearly bound, so they are given no number, Fermi level or mass.", "moment_bohr_magnetons": {"cell": 2.0, "in_the_dopant's_sphere": 1.51, "in_its_neighbours'": 0.05}, "undoped_gap_eV": 2.995, "gap_change_eV": 0.038, "conduction_edge": {"shift_eV": -0.138, "weight_kept_percent": 98, "on_the_dopant_percent": 0.6, "minority_spin_over_majority_eV": 0.028}, "valence_edge": {"shift_eV": -0.176, "weight_kept_percent": 66, "on_the_dopant_percent": 0.3, "minority_spin_over_majority_eV": 0.006}, "conduction_band_at_the_level_that_one_electron_for_each_dopant_would_reach": {"slope_over_the_undoped_band's": 1.01, "with_only_the_seven_nearest_put_down_to_the_array": 1.01, "with_the_array's_own_slowing": 1.01, "weight_kept_percent": 97, "on_the_dopant_percent": 1.6, "mostly_in_its_shell": "d", "on_the_replaced_atom_when_undoped_percent": 0.9}, "scattering_potential_for_electrons_eV_ang3": 10.0, "dopant's_own_levels": [{"shell": "d", "lies": "in the conduction band", "spin": "majority", "mean_eV": 3.77, "range_eV": [3.73, 3.85], "filled_percent": 100, "on_the_dopant_percent": 73}], "energies_looked_at_eV": [-1.2, 6.5]}, "r²SCAN, a meta-GGA": {"k_mesh": "3×3×3, through Γ", "spin": "It was started with a moment, and the array's moments are all parallel. An edge's level is the two spins' mean.", "outcome": "Each dopant gives 1 free electron to the host's conduction band, or 1.4×10²¹ cm⁻³.", "moment_bohr_magnetons": {"cell": 1.82, "in_the_dopant's_sphere": 1.36, "in_its_neighbours'": 0.05}, "undoped_gap_eV": 1.749, "gap_change_eV": 0.192, "conduction_edge": {"shift_eV": -0.014, "weight_kept_percent": 98, "on_the_dopant_percent": 0.6, "minority_spin_over_majority_eV": 0.026}, "valence_edge": {"shift_eV": -0.207, "weight_kept_percent": 69, "on_the_dopant_percent": 0.4, "minority_spin_over_majority_eV": 0.005}, "free_electrons": {"undoped_in_a_uniform_background": {"gap_change_eV": -0.002, "fermi_level_above_the_conduction_edge_eV": 1.344, "absorption_edge's_rise_eV": 1.35, "optical_mass_in_electron_masses": 0.463, "unscreened_plasma_energy_eV": 2.01}, "undoped_with_rigid_bands": {"fermi_level_above_the_conduction_edge_eV": 1.338, "absorption_edge's_rise_eV": 1.346, "optical_mass_in_electron_masses": 0.464, "optical_mass_by_axis": {"across c": 0.444, "along c": 0.512}, "unscreened_plasma_energy_eV": 2.01, "states_at_the_fermi_level_per_eV_cm3": 2.1e+21}}, "scattering_potential_for_electrons_eV_ang3": 11.0, "dopant's_own_levels": [{"shell": "d", "lies": "in the conduction band", "spin": "majority", "mean_eV": 3.26, "range_eV": [3.18, 3.42], "filled_percent": 91, "on_the_dopant_percent": 76}, {"shell": "d", "lies": "in the conduction band", "spin": "majority", "mean_eV": 5.18, "range_eV": [5.02, 5.33], "filled_percent": 0, "on_the_dopant_percent": 47}], "energies_looked_at_eV": [-1.2, 5.4], "notes": ["We couldn't follow the unfolded band at the sampled k-points, where the dopant mixes strongly with it or another band crosses it, so it's given no Fermi level or mass."]}, "TASK, a meta-GGA made for band gaps": {"k_mesh": "3×3×3, through Γ", "spin": "It was started with a moment, and the array's moments are all parallel. An edge's level is the two spins' mean.", "outcome": "Each dopant gives 1 free electron to the host's conduction band, or 1.4×10²¹ cm⁻³.", "moment_bohr_magnetons": {"cell": 2.01, "in_the_dopant's_sphere": 1.57, "in_its_neighbours'": -0.04}, "undoped_gap_eV": 2.671, "gap_change_eV": 0.162, "conduction_edge": {"shift_eV": -0.042, "weight_kept_percent": 98, "on_the_dopant_percent": 0.6, "minority_spin_over_majority_eV": 0.057}, "valence_edge": {"shift_eV": -0.204, "weight_kept_percent": 73, "on_the_dopant_percent": 0.5, "split_in_the_majority_spin_between": [{"shift_eV": -0.208, "weight_percent": 72}, {"shift_eV": 5.695, "weight_percent": 8}], "minority_spin_over_majority_eV": 0.008}, "free_electrons": {"with_the_dopant": {"fermi_level_above_the_conduction_edge_eV": 1.24, "fermi_level_above_the_valence_edge_eV": 4.072, "absorption_edge's_rise_eV": 1.406, "optical_mass_in_electron_masses": 0.485, "unscreened_plasma_energy_eV": 1.97}, "undoped_in_a_uniform_background": {"gap_change_eV": -0.034, "fermi_level_above_the_conduction_edge_eV": 1.261, "absorption_edge's_rise_eV": 1.239, "optical_mass_in_electron_masses": 0.47, "unscreened_plasma_energy_eV": 2.0}, "undoped_with_rigid_bands": {"fermi_level_above_the_conduction_edge_eV": 1.249, "absorption_edge's_rise_eV": 1.26, "optical_mass_in_electron_masses": 0.474, "optical_mass_by_axis": {"across c": 0.443, "along c": 0.549}, "unscreened_plasma_energy_eV": 1.99, "states_at_the_fermi_level_per_eV_cm3": 2.1e+21}}, "band_at_the_fermi_surface": {"slope_over_the_undoped_band's": 0.98, "with_only_the_seven_nearest_put_down_to_the_array": 0.98, "with_the_array's_own_slowing": 0.97, "weight_kept_percent": 94, "on_the_dopant_percent": 3.4, "mostly_in_its_shell": "d", "on_the_replaced_atom_when_undoped_percent": 0.8}, "scattering_potential_for_electrons_eV_ang3": 17.0, "dopant's_own_levels": [{"shell": "d", "lies": "in the conduction band", "spin": "majority", "mean_eV": 3.71, "range_eV": [3.6, 3.77], "filled_percent": 100, "on_the_dopant_percent": 73}, {"shell": "d", "lies": "in the conduction band", "spin": "majority", "mean_eV": 5.86, "range_eV": [5.72, 5.94], "filled_percent": 0, "on_the_dopant_percent": 59}], "energies_looked_at_eV": [-1.1, 6.3], "notes": ["The dopant's effect on the Fermi level's depth is uncertain, as another method's note shows."]}, "LAK, a meta-GGA made for gaps and bonding": {"k_mesh": "3×3×3, through Γ", "spin": "It was started with a moment, and the array's moments are all parallel. An edge's level is the two spins' mean.", "outcome": "Each dopant gives 1 free electron to the host's conduction band, or 1.4×10²¹ cm⁻³.", "moment_bohr_magnetons": {"cell": 1.91, "in_the_dopant's_sphere": 1.44, "in_its_neighbours'": 0.07}, "undoped_gap_eV": 1.981, "gap_change_eV": 0.213, "conduction_edge": {"shift_eV": 0.011, "weight_kept_percent": 98, "on_the_dopant_percent": 0.6, "minority_spin_over_majority_eV": 0.026}, "valence_edge": {"shift_eV": -0.202, "weight_kept_percent": 71, "on_the_dopant_percent": 0.5, "minority_spin_over_majority_eV": 0.006}, "free_electrons": {"with_the_dopant": {"fermi_level_above_the_conduction_edge_eV": 1.296, "fermi_level_above_the_valence_edge_eV": 3.491, "absorption_edge's_rise_eV": 1.516, "optical_mass_in_electron_masses": 0.507, "unscreened_plasma_energy_eV": 1.92}, "undoped_in_a_uniform_background": {"gap_change_eV": 0.017, "fermi_level_above_the_conduction_edge_eV": 1.312, "absorption_edge's_rise_eV": 1.337, "optical_mass_in_electron_masses": 0.463, "unscreened_plasma_energy_eV": 2.02}, "undoped_with_rigid_bands": {"fermi_level_above_the_conduction_edge_eV": 1.309, "absorption_edge's_rise_eV": 1.317, "optical_mass_in_electron_masses": 0.464, "optical_mass_by_axis": {"across c": 0.443, "along c": 0.511}, "unscreened_plasma_energy_eV": 2.01, "states_at_the_fermi_level_per_eV_cm3": 2.1e+21}}, "band_at_the_fermi_surface": {"slope_over_the_undoped_band's": 0.91, "with_only_the_seven_nearest_put_down_to_the_array": 0.91, "with_the_array's_own_slowing": 0.91, "weight_kept_percent": 82, "on_the_dopant_percent": 10.0, "mostly_in_its_shell": "d", "on_the_replaced_atom_when_undoped_percent": 0.9}, "scattering_potential_for_electrons_eV_ang3": 10.0, "dopant's_own_levels": [{"shell": "d", "lies": "in the conduction band", "spin": "majority", "mean_eV": 3.3, "range_eV": [3.23, 3.41], "filled_percent": 96, "on_the_dopant_percent": 76}, {"shell": "d", "lies": "in the conduction band", "spin": "majority", "mean_eV": 5.43, "range_eV": [5.27, 5.58], "filled_percent": 0, "on_the_dopant_percent": 49}], "energies_looked_at_eV": [-1.1, 5.7], "notes": ["The dopant's effect on the Fermi level's depth is uncertain. Against the uniform background it's -0.02 eV by the sampled k-points, but +0.07 eV by the two cells' own k-meshes, of a depth of 1.30 eV.", "The mass with the dopant is rough, and may change much with the cell, since the band keeps only 65% of its weight at the sampled k-points."]}, "agreement": "The methods that give one agree on the number of free carriers. At the undoped lattice the gap widens in HSE06, r²SCAN, TASK and LAK. Against the rigid bands', the optical mass changes by no more than 8% in TASK, and rises in LAK. That difference may be due to the correction for the array, rather than to the functionals."}, "run_times": ["PBEsol relaxation of a doped cell in VASP, 14 runs (28 to 63 atoms): 122 to 1,338 s each on 8 vCPUs (AMD EPYC, Intel Xeon).", "r²SCAN relaxation of a doped cell in VASP, 8 runs (28 to 63 atoms): 1,739 to 5,871 s each on 32 vCPUs (AMD EPYC, Intel Xeon).", "r²SCAN relaxation of a doped cell in VASP, 2 runs (28 atoms): 883 to 1,350 s each on 16 vCPUs (AMD EPYC).", "r²SCAN bands of the doped cell in VASP (63 atoms): 1,380 s on 32 vCPUs (AMD EPYC).", "r²SCAN bands of the undoped cell in VASP (63 atoms): 956 s on 32 vCPUs (AMD EPYC).", "r²SCAN bands of the undoped cell with carriers in a uniform background in VASP (63 atoms): 1,035 s on 32 vCPUs (AMD EPYC).", "TASK bands of the doped cell in VASP (63 atoms): 4,737 s on 32 vCPUs (AMD EPYC).", "TASK bands of the undoped cell in VASP (63 atoms): 1,059 s on 32 vCPUs (AMD EPYC).", "TASK bands of the undoped cell with carriers in a uniform background in VASP (63 atoms): 1,201 s on 32 vCPUs (AMD EPYC).", "LAK bands of the doped cell in VASP (63 atoms): 1,136 s on 32 vCPUs (AMD EPYC).", "LAK bands of the undoped cell in VASP (63 atoms): 660 s on 32 vCPUs (AMD EPYC).", "LAK bands of the undoped cell with carriers in a uniform background in VASP (63 atoms): 669 s on 32 vCPUs (AMD EPYC).", "HSE06 bands of the doped cell in VASP (63 atoms): 19,478 s on 32 vCPUs (AMD EPYC).", "HSE06 bands of the undoped cell in VASP (63 atoms): 5,249 s on 32 vCPUs (AMD EPYC).", "HSE06 bands of the undoped cell with carriers in a uniform background in VASP (63 atoms): 11,354 s on 32 vCPUs (Intel Xeon).", "r²SCAN stress of the doped cell in VASP (63 atoms): 3,160 s on 32 vCPUs (AMD EPYC).", "r²SCAN stress of the undoped cell in VASP (63 atoms): 613 s on 32 vCPUs (AMD EPYC)."]}